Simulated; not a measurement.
{"series": "C at the asymmetric 70° boundary (10 -6 -4 1)/(8 -6 -2 -9) of Ru (hcp)", "what_changes": "the coverage", "about": "These values are gathered from the members' own records, and the series may have further members that aren't given here. A pair of members is compared in the methods that have both. The methods disagree on it if two put it in opposite orders, each by more than any stated margin, and it's otherwise too close to tell if one is within that margin. Signs are counted likewise. A percentage is null where the mean size is within the margin. Agreement between methods doesn't show that they're right.", "quantities": [{"quantity": "the added specific resistance at 300 K, in fΩ m²", "methods_and_checks": ["Plane-wave DFT, of one flat boundary in a small repeat, which r²SCAN relaxed from learned potentials' proposals. Clean, it has about 0.76 fΩ m² in r²SCAN. A resistance is from the Landauer transmission, and leaves out the perfect crystals' ballistic one. We found no usable measurement of what a known amount of an impurity adds to a boundary's resistance. On elemental metals' clean boundaries this method missed its lab check, as in earlier studies, since real polycrystals resisted up to several times as much. These energies haven't been compared with measurements."], "members": [{"member": "1.99 per nm²", "note": "The host has changed its form, which the added resistance includes. With the guests taken out again, r²SCAN relaxes it to 0.50 eV a repeat above the clean form, where it has 0.734 fΩ m² against the clean form's 0.76. Fewer than two of the independent searches ended on a form that r²SCAN puts within 0.03 J/m² of this one, so a lower one may well exist.", "r²SCAN": -0.026, "PBEsol": -0.027, "LAK": -0.026}, {"member": "3.97 per nm²", "note": "The host has changed its form, which the added resistance includes. With the guests taken out again, r²SCAN relaxes it to 0.45 eV a repeat above the clean form, where it has 0.735 fΩ m² against the clean form's 0.76.", "r²SCAN": 0.018, "PBEsol": 0.017, "LAK": 0.018}, {"member": "7.94 per nm²", "note": "The host has changed its form, which the added resistance includes. With the guests taken out again, r²SCAN relaxes it to 0.50 eV a repeat above the clean form, where it has 0.734 fΩ m² against the clean form's 0.76.", "r²SCAN": 0.111, "PBEsol": 0.107, "LAK": 0.114}], "agreement": {"margin": 0.01, "all methods": {"on_each_member's_sign": {"agree": 3, "disagree": 0}, "on_each_pair's_order": {"agree": 3, "disagree": 0}}, "PBEsol against r²SCAN": {"on_each_member's_sign": {"agree": 3, "disagree": 0}, "on_each_pair's_order": {"agree": 3, "disagree": 0}, "mean_difference": -0.002, "mean_absolute_difference_as_percent_of_the_mean_size": 3.9, "mean_absolute_difference_in_changes_between_members_as_percent_of_their_mean_size": 2.2}, "LAK against r²SCAN": {"on_each_member's_sign": {"agree": 3, "disagree": 0}, "on_each_pair's_order": {"agree": 3, "disagree": 0}, "mean_difference": 0.001, "mean_absolute_difference_as_percent_of_the_mean_size": 1.9, "mean_absolute_difference_in_changes_between_members_as_percent_of_their_mean_size": 2.2}}}, {"quantity": "the segregation energy from the bulk, in eV for each guest, which favours the boundary if negative", "methods_and_checks": ["Plane-wave DFT, of one flat boundary in a small repeat, which r²SCAN relaxed from learned potentials' proposals. Clean, it has about 0.76 fΩ m² in r²SCAN. A resistance is from the Landauer transmission, and leaves out the perfect crystals' ballistic one. We found no usable measurement of what a known amount of an impurity adds to a boundary's resistance. On elemental metals' clean boundaries this method missed its lab check, as in earlier studies, since real polycrystals resisted up to several times as much. These energies haven't been compared with measurements."], "members": [{"member": "1.99 per nm²", "note": "The host has changed its form, which the added resistance includes. With the guests taken out again, r²SCAN relaxes it to 0.50 eV a repeat above the clean form, where it has 0.734 fΩ m² against the clean form's 0.76. Fewer than two of the independent searches ended on a form that r²SCAN puts within 0.03 J/m² of this one, so a lower one may well exist.", "r²SCAN": -1.58, "PBEsol": -1.62, "RPBE": -1.38}, {"member": "3.97 per nm²", "note": "The host has changed its form, which the added resistance includes. With the guests taken out again, r²SCAN relaxes it to 0.45 eV a repeat above the clean form, where it has 0.735 fΩ m² against the clean form's 0.76.", "r²SCAN": -1.55, "PBEsol": -1.6, "RPBE": -1.35}, {"member": "7.94 per nm²", "note": "The host has changed its form, which the added resistance includes. With the guests taken out again, r²SCAN relaxes it to 0.50 eV a repeat above the clean form, where it has 0.734 fΩ m² against the clean form's 0.76.", "r²SCAN": -1.4, "PBEsol": -1.43, "RPBE": -1.21}], "agreement": {"margin": 0.1, "all methods": {"on_each_member's_sign": {"agree": 3, "disagree": 0}, "on_each_pair's_order": {"agree": 2, "disagree": 0, "too_close_to_tell": 1}}, "PBEsol against r²SCAN": {"on_each_member's_sign": {"agree": 3, "disagree": 0}, "on_each_pair's_order": {"agree": 2, "disagree": 0, "too_close_to_tell": 1}, "mean_difference": -0.04, "mean_absolute_difference_as_percent_of_the_mean_size": 2.6, "mean_absolute_difference_in_changes_between_members_as_percent_of_their_mean_size": 11.1}, "RPBE against r²SCAN": {"on_each_member's_sign": {"agree": 3, "disagree": 0}, "on_each_pair's_order": {"agree": 2, "disagree": 0, "too_close_to_tell": 1}, "mean_difference": 0.197, "mean_absolute_difference_as_percent_of_the_mean_size": 13.0, "mean_absolute_difference_in_changes_between_members_as_percent_of_their_mean_size": 5.6}}}]}